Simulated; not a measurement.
{"formula": "PbVI4", "space_group": "C2/m", "property": "effective masses", "method": {"name": "r²SCAN+U+rVV10 without spin–orbit coupling or phonons, as the bare bands' conductivity masses, averaged over each edge's carriers at 300 K", "program": "The DFT code and BoltzTraP2 26.3.1", "known_error": "We have no test on magnets, whose masses depend strongly on the functional and the U."}, "notes": ["The layers lie in the bc plane.", "A carrier's mass is the harmonic mean over directions.", "The distance to the next band is the least at one k-point, among the states within 0.1 eV of the edge.", "A density-of-states mass is that of one band with both spins which would hold as many carriers.", "Spin–orbit coupling on its heavy atoms can change the masses markedly.", "The moments are held in their order, which a real crystal may have lost at 300 K. Another order, even of nearly the same energy, can halve or double a heavy mass.", "These masses can depend strongly on the U, and with the same U two codes differed by a quarter in one of our tests. Real carriers in such a crystal may hop as small polarons, which are left out.", "Coordinates of k are in the reciprocal axes of the conventional cell.", "The remaining notes are on the crystal's structure and ground state.", "In our tests on five chlorides and bromides, the gap in r²SCAN with a U was up to 1.5 eV too narrow.", "With spin–orbit coupling a gap in r²SCAN+U+rVV10 is usually too narrow, so it needn't be nearer the real one than the gap without.", "r²SCAN+U+rVV10 can choose the wrong magnetic order, or give one to a crystal that really has none."], "caution": "Some of these results are doubtful; see the notes after them.", "structure": {"cell": {"a": 16.001, "b": 4.278, "c": 7.711, "beta": 120.47}, "sites": [["Pb", "2a", 0, 0, 0], ["V", "2d", 0, 0.5, 0.5], ["I", "4i", 0.1202, 0, 0.4833], ["I", "4i", 0.3715, 0, 0.0686]], "relaxed_in": "r²SCAN+U+rVV10 (U = 1 eV on V)", "starting_structure": "a calculated one from the Alexandria database"}, "values": {"electron_mass_mₑ": 1.6, "electron_masses_by_direction_mₑ": {"at 12° from the normal to the ab plane": 0.99, "along b": 1.9, "at 12° from a": 2.7}, "electron_mass_within_layers_mₑ": 1.6, "electron_density_of_states_mass_mₑ": 1.1, "effective_density_of_conduction_states_at_300_K_per_cm3": 2.8e+19, "conduction_bottom_at": "zone-boundary point k = (0, 0, 0.5)", "distance_to_the_next_conduction_band_of_its_spin_eV": 0.17, "distance_to_the_conduction_bottom_of_the_other_spin_eV": 0.19, "hole_mass_mₑ": 1.7, "hole_masses_by_direction_mₑ": {"at 11° from the normal to the ab plane": 1.4, "at 11° from a": 1.7, "along b": 2.0}, "hole_mass_within_layers_mₑ": 1.7, "hole_density_of_states_mass_mₑ": 1.0, "effective_density_of_valence_states_at_300_K_per_cm3": 2.6e+19, "valence_top_at": "zone-boundary point k = (1, 0, 0)", "distance_to_the_next_valence_band_of_its_spin_eV": 0.35, "distance_to_the_valence_top_of_the_other_spin_eV": 0.4}, "ground_state": {"method": "r²SCAN+U+rVV10", "program": "dft", "energy_above_hull_meV_per_atom": 33, "magnetic_order": "ferromagnetic", "kind_of_order_is_decided_in_this_method": false}, "notes_on_the_results": {"notes": ["HSE06 puts the conduction bottom near k = (0.61, 0, −0.01), so the electrons' masses may differ from these.", "The remaining notes are on the crystal's structure and ground state.", "The magnetic order is undecided, since the lowest states are too close to rank with confidence.", "The gap depends on the order: in r²SCAN+U+rVV10 and on the same k-points, another state, with opposed spins and no net moment, has a gap that is 0.30 eV wider."]}, "run_times": {"this_property": ["r²SCAN+U+rVV10 single point with band energies, 5 runs (6 atoms, 240 k-points, spin-polarised): from 23 s to 41 s (both of those: bands at 320 k-points) on 16 vCPUs (Intel Xeon), summing to 2.4 min.", "BoltzTraP2, band interpolation and Boltzmann transport (6 atoms, 8 bands, 580 irreducible k-points): 5 s on 4 vCPUs (AMD EPYC).", "Together these used 39 vCPU-minutes."]}}